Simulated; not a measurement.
{"step": "Co(tmeda)Cl2* → Co(tmeda)Cl* + Cl*", "covered_by": "Si*, 22 in the cell, or 14.1 a nm²", "abbreviations": {"tmeda": "tetramethylethylenediamine, C6H16N2"}, "face": "CoSi(100)", "about": "Part of a network of reactions for the thermal atomic layer deposition of CoSi on itself. The slab was cut from the crystal at rev-vdW-DF2's lattice (a = 4.419 Å), and is 7.5 Å thick, with its lowest 50% of atoms held and Co and Si outermost. In rev-vdW-DF2 it had the lowest surface energy, by only 1 to 3%, of 29 endings of 6 low-index faces that aren't polar, each in its smallest cell, at chemical potentials midway between those of the film's equilibria with its two neighbouring solids. In rev-vdW-DF2's tests of this slab with Cl, CO and an adatom, a finer k-mesh than the energies' moved an energy of adsorption by up to 0.008 eV (0.5%), a wider cell (where the site was the same) by 0.005 eV (0.3%), and more held layers by 0.01 eV (0.7%), where the percentages are of those energies' mean size. The clean slab has no moment in rev-vdW-DF2, but r²SCAN+rVV10 has a magnetic state that is 20 meV an atom lower, which isn't used.", "method": "Plane-wave PAW DFT in our DFT code. rev-vdW-DF2 made the structures and vibrations, from starts that learned potentials proposed, and r²SCAN+rVV10, optB88-vdW and RPBE are single points on those structures. optB88-vdW is close kin to rev-vdW-DF2, so their agreement shows little. RPBE has no dispersion, so it binds large fragments too weakly, to the slab and to each other. A star marks what is adsorbed. Energies are electronic, with no zero-point energy unless they say so. PET-MAD ran with D3 dispersion. The slab is Co64Si64, with its lowest 64 atoms held, in a cell of 1.56 nm² by 27.5 Å, with a dipole correction. Its k-mesh is 2×2 shifted for structures and 2×2 shifted for energies, which are extrapolated from a Gaussian smearing of 0.2 eV. Each energy had a search for lower electronic states. rev-vdW-DF2's also tested for a magnet, and the other methods have spin only where it found one. In a bond or a structure the slab's atoms are marked (s) and the layer's (l), and z is from the slab's highest atom under the layer alone. Atoms count as bonded within 1.22 times the sum of their covalent radii plus 0.1 Å, and hollows of different stacking aren't told apart. Wavenumbers are with the slab held still, so by the reduced mass the stretch of a bond to one of its atoms is too low, by up to about half where that atom is much the lighter. The layer is held still too, so the stretch of a heavy atom's bond to one of its light atoms can be several times too low. The layer serves as the surface. Its atoms stay near their places in the lowest arrangement found in which all touch the slab, and none of the slab's moves by over about 1.8 Å. Each energy is taken against that layer alone. Whatever the equation names is added to the whole layer. Whether such a layer would form, or last at a process's temperature, isn't tested here. Each reactant and product is at its lowest found, in a cell of its own with the whole layer.", "the_layer_alone_in_rev-vdW-DF2": {"copies_by_their_bonds": {"Si to 1 Co and 1 Si": 10, "Si to 2 Co and 2 Si": 4, "Si to 2 Co and 3 Si": 2, "Si to 1 Co": 2, "Si to 2 Co and 1 Si": 2, "Si to 1 Si": 2}, "contacts_of_bonding_length_between_copies": {"Si–Si": 30}}, "search": "The learned potential PET-MAD began 18 scans and 40 guesses with the bonds half made, and refined the lowest. DFT tried 4 of its lowest paths, and a lower one may exist. Moves between sites are taken to be faster than the step.", "known_errors": ["Against 15 barriers of small molecules on Ru, Rh, Ir and NiAl, derived from measurements (three are those of functionals that match molecular beams, one of them RPBE), the mean absolute error was 0.41 eV (46% of the mean size) in rev-vdW-DF2, 0.50 (55%) in r²SCAN+rVV10, 0.35 (39%) in optB88-vdW and 0.16 (18%) in RPBE. On average rev-vdW-DF2 put the 7 from the gas 0.56 eV (77%) too low, the 5 splittings on the surface 0.29 eV (31%) too low and the 3 recombinations 0.28 eV (22%) too high. In rev-vdW-DF2, 29 differences between them of over 0.2 eV (0.87 on average) were 58% off, and 86% had the right sign. So rev-vdW-DF2 missed our pass mark (0.2 eV and 25%, with differences under 50% off and 85% right in sign). RPBE met it. Trends between faces are barely tested. No measured case had a halogen, a precursor or a large ligand, or was on Mo or a silicide.", "In all 26 whole reactions that were checked against tabulated enthalpies (of metal halides, carbonyls and RuO₄), all four methods put the way from the gaseous precursor to the film too far uphill, by a mean 1.6 to 1.9 eV a molecule (47% to 57% of the mean size). Their spread doesn't show this error, and how it's shared among the steps is unknown.", "That check is of clean faces. Among spectators only two values were checked, water's binding among O on Ru and CO's barrier to burning among O on Rh (with 0.44 of a layer, against the measured 0.5), and the mean absolute error was 0.18 eV (20% of the mean size) in rev-vdW-DF2, 0.33 (37%) in r²SCAN+rVV10, 0.18 (21%) in optB88-vdW and 0.27 (30%) in RPBE. These are too few for a pass.", "A lower arrangement may exist. A fragment that is no step's reactant has seldom had such a start.", "Of 161 random states and tops on covered faces, a search twice as long from another seed found one lower by over 0.1 eV for 29 (18%), by 1.12 eV at most, and only a higher one for 25. It found one for 1 of the 2 that had none.", "In 14 random cases with no spin in the narrower cells, VASP's r²SCAN+rVV10 gave the saddles' heights over their two ends within 0.008 eV of this program's on average (1.0% of their mean size), and 0.04 eV at worst."], "outcome": "The top is a saddle that was converged on DFT's forces, with a negative curvature along its mode. DFT relaxations from its two sides gave the structures before and after it. Those could stop at 0.05 eV/Å, so either may be a shelf and no true minimum.", "top_above_the_reactants_eV": {"covered": {"rev-vdW-DF2": 0.14, "r²SCAN+rVV10": 0.06, "optB88-vdW": 0.05, "RPBE": -0.1, "range": "0.24 eV, of values near zero (0.09 eV without RPBE)"}, "clean": {"rev-vdW-DF2": 0.14, "r²SCAN+rVV10": 0.18, "optB88-vdW": 0.13, "RPBE": 0.13}}, "top_above_the_free_molecule_eV": {"covered": {"rev-vdW-DF2": -2.16, "r²SCAN+rVV10": -1.38, "optB88-vdW": -2.23, "RPBE": -0.14, "range": "2.09 eV, 141% of their mean size (0.85 eV without RPBE)", "signs": "agree"}, "clean": {"rev-vdW-DF2": -3.58, "r²SCAN+rVV10": -3.0, "optB88-vdW": -3.52, "RPBE": -1.01}}, "rise_of_the_top_from_the_clean_face_eV": {"rev-vdW-DF2": 1.42, "r²SCAN+rVV10": 1.62, "optB88-vdW": 1.29, "RPBE": 0.87, "range": "0.75 eV, 58% of their mean size (0.33 eV without RPBE)", "signs": "agree"}, "rates": {"about": "By transition-state theory, at kT/h over the highest in free energy of the top and the two sides, with no tunnelling, diffusion or count of equivalent paths. Where two fragments meet, a constant is per site, and is to be multiplied by both coverages. The adsorbate's atoms vibrate harmonically on a rigid slab, with imaginary modes and those under 50 cm⁻¹ raised to that, which understates the entropy of what is loosely bound. They leave out the layer's own vibrations and the entropy of its arrangements. The products apart have no energy here, so no rise to them is counted.", "°C": [200, 300, 400], "forward": {"rev-vdW-DF2_zero_point_change_to_the_top_eV": -0.02, "rev-vdW-DF2_prefactor_over_the_top_at_300_°C_per_s": "7.7e+12", "log10_rate_constant_per_s": {"rev-vdW-DF2": [11.5, 11.8, 12.0], "r²SCAN+rVV10": [12.4, 12.5, 12.6], "optB88-vdW": [12.5, 12.6, 12.7], "RPBE": [13.0, 13.1, 13.1], "range": [1.5, 1.3, 1.1], "range_without_RPBE": [1.0, 0.8, 0.7]}}, "from_the_gas": {"about": "Of an ideal gas that is trapped at every collision, and then either leaves or takes this step, on 15 sites a nm².", "collisions_per_site_and_s_at_10_Pa": [5100.0, 4700.0, 4300.0], "log10_chance_per_collision": {"rev-vdW-DF2": [0.0, 0.0, 0.0], "r²SCAN+rVV10": [0.0, 0.0, 0.0], "optB88-vdW": [0.0, 0.0, 0.0], "RPBE": [-7.8, -7.6, -7.4], "range": [7.8, 7.6, 7.4], "range_without_RPBE": [0.0, 0.0, 0.0]}}}, "in_rev-vdW-DF2": {"apart": {"Co(tmeda)Cl2*": "Co to 2 Si; Cl to 1 Si (×2)"}, "along_the_path": {"before": {"eV_against_the_top_on_the_structures_mesh": -0.07, "parting_Co1–Cl26_Å": 2.25, "bonded": "Co to 2 Si; Cl to 1 Si"}, "top": {"eV_against_the_top_on_the_structures_mesh": 0.0, "parting_Co1–Cl26_Å": 2.39, "bonded": "Co to 2 Si; Cl to 1 Si (×2)"}, "after": {"eV_against_the_top_on_the_structures_mesh": -0.38, "parting_Co1–Cl26_Å": 3.78, "bonded": "Co to 2 Si; Cl to 1 Si (×2)"}}, "at_the_top": {"bonds_to_the_slab_Å": {"Co1–Si(l)": [2.23, 2.33], "Cl26–Si(l)": [2.38], "Cl27–Si(l)": [2.38]}, "own_bonds_Å": {"Co1–N6": 2.21, "C2–N6": 1.48, "N6–C7": 1.48, "N6–C11": 1.49, "C11–C14": 1.52, "Co1–N17": 2.24, "C14–N17": 1.48, "N17–C18": 1.48, "N17–C22": 1.48, "Co1–Cl26": 2.39, "Co1–Cl27": 2.31}, "bader_charge_e": -0.68, "bader_charges_e": {"Co1": 0.38, "C2": 0.3, "N6": -0.93, "C7": 0.29, "C11": 0.31, "C14": 0.31, "N17": -0.92, "C18": 0.29, "C22": 0.3, "Cl26": -0.63, "Cl27": -0.61}, "work_function_eV": {"the_layer_alone": 4.49, "with_it": 3.41}, "moment_of_the_cell_μB": 0.42, "wavenumbers_cm-1": "116i 51 56 61 73 92 116 134 137 169 182 188 194 216 223 239 256 264 268 273 283 308 330 376 389 442 445 460 485 574 759 784 916 937 983 991 1000 1024 1047 1079 1083 1101 1143 1165 1191 1222 1224 1262 1271 1333 1365 1386 1389 1410 1417 1424 1430 1432 1433 1440 1441 1449 1452 1454 1459 2876 2885 2890 2890 2895 2899 2984 2987 2993 3001 3005 3006 3040 3055 3058 3064", "structure_Å": "Co1 0.00 0.00 3.86; C2 0.04 -2.19 6.03; H3 -0.05 -2.89 5.19; H4 0.51 -2.71 6.88; H5 -0.96 -1.86 6.32; N6 0.87 -1.03 5.61; C7 2.24 -1.53 5.39; H8 2.66 -1.94 6.33; H9 2.88 -0.72 5.02; H10 2.22 -2.33 4.63; C11 0.90 -0.01 6.69; H12 1.83 0.56 6.58; H13 0.93 -0.50 7.68; C14 -0.29 0.93 6.61; H15 -0.27 1.64 7.46; H16 -1.24 0.36 6.67; N17 -0.30 1.67 5.33; C18 -1.58 2.39 5.17; H19 -1.59 2.93 4.21; H20 -1.71 3.13 5.99; H21 -2.42 1.68 5.19; C22 0.76 2.71 5.34; H23 1.75 2.27 5.47; H24 0.74 3.25 4.39; H25 0.56 3.42 6.16; Cl26 -2.23 -0.69 4.39; Cl27 1.98 0.97 3.17; Si(l) -0.73 0.82 1.92; Si(l) 0.12 -1.53 2.10; Si(l) -2.94 0.07 2.25; Si(l) 2.24 -0.18 1.10"}}, "notes": ["Co(tmeda)Cl2* is bound differently on the clean face (Co to 2 Co and 2 Si; N to 1 Co; Cl to 1 Co (×2)), so the two faces' values are of unlike states.", "The two faces' tops are bound in unlike ways, so their difference includes a change of path.", "Where a top lies below the reactants or the products, the barrier is only the rise to the higher of those."], "doubts": ["Some of these results are doubtful; see the notes after them."], "notes_on_the_results": {"doubts": ["Co(tmeda)Cl2* moves an atom of the slab or the layer by 0.93 Å, so it doesn't simply lie on the face as that was cut.", "In rev-vdW-DF2 2 of 5 starts of Co(tmeda)Cl2* didn't stay as they were. The lowest of those became Co(tmeda)Cl* + Cl*, 0.93 eV below the given state, which may be short-lived.", "Co(tmeda)Cl2* on the clean face has a moment, but r²SCAN+rVV10 would make the whole slab a magnet. So that method ran without spin, and its energy includes rev-vdW-DF2's change with spin, of -0.00 eV.", "The top moves an atom of the slab or the layer by 1.26 Å, so it doesn't simply lie on the face as that was cut.", "The top has a moment, but r²SCAN+rVV10 would make the whole slab a magnet. So that method ran without spin, and its energy includes rev-vdW-DF2's change with spin, of -0.01 eV."]}, "run_times": ["a search for a fragment's layers with the learned potential PET-MAD (160 atoms): 7,965 s on 16 vCPUs (AMD EPYC).", "anneals by molecular dynamics, and relaxations with a learned potential, and not DFT (150 atoms): 121 s on one shared H100.", "relaxations with a learned potential, and not DFT (150 atoms): 2 s on one shared H100.", "rev-vdW-DF2 relaxation of a slab in our DFT code, 5 runs (150 atoms): 144 to 710 s each on 16 vCPUs (AMD EPYC, Intel Xeon).", "rev-vdW-DF2 single point on a slab in our DFT code, with a search for lower electronic states, 5 runs (150 to 177 atoms): 63 to 1,140 s each on 16 vCPUs (AMD EPYC, Intel Xeon).", "a search for a fragment's poses with the learned potential PET-MAD (177 atoms): 3,023 s on 16 vCPUs (AMD EPYC).", "a search for a step's saddles with the learned potential PET-MAD (177 atoms): 1,943 s on 16 vCPUs (Intel Xeon).", "rev-vdW-DF2 search for a saddle and its ends in our DFT code, with the learned potential PET-MAD choosing the steps (177 atoms): 16,312 s on 16 vCPUs (AMD EPYC).", "r²SCAN+rVV10 single point on a slab in our DFT code, with a search for lower electronic states, 2 runs (150 to 177 atoms): 338 to 647 s each on 16 vCPUs (AMD EPYC, Intel Xeon).", "optB88-vdW single point on a slab in our DFT code, with a search for lower electronic states, 2 runs (150 to 177 atoms): 79 to 2,938 s each on 16 vCPUs (AMD EPYC, Intel Xeon).", "RPBE single point on a slab in our DFT code, with a search for lower electronic states, 2 runs (150 to 177 atoms): 70 to 1,146 s each on 16 vCPUs (AMD EPYC, Intel Xeon).", "rev-vdW-DF2 force constants of an adsorbate by finite differences in our DFT code, 5 runs (177 atoms): 1,584 to 4,156 s each on 16 vCPUs (AMD EPYC, Intel Xeon)."]}